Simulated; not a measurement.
{"formula": "KNiCoF6", "space_group": "C2", "property": "orbital make-up of the electronic states", "method": {"name": "r²SCAN+U (U = 2.4 eV on Ni and 2.3 eV on Co), with Löwdin's projections of the states", "program": "our DFT code", "known_error": "In our tests on eleven compounds of Cr to Ni, VASP's U, which acts on other orbitals than our DFT code's, gave the d states 1 to 9 points more of the valence edge, in one made the lowest empty state another band's, and moved the d states' centre up by up to 0.4 eV and the anion's p down by up to 0.6 in the five where those were compared, while another choice of orbitals often changes a share by 10 to 60% of itself."}, "notes": ["Our DFT code projects the states on free atoms' orbitals, made orthogonal by Löwdin's method, and our own script averages over energy, so counts and shares are approximate.", "A shell's centre is the mean energy of the middle 80% of its filled states, over all its element's atoms, and its marks are the means around their 10% and 90% points. Its count includes its share of the bonds, so a formally empty shell has one too.", "What a shell has below the lowest energy that is counted, as in the 2s bands of N, O and F, is left out, so its count can be short.", "Energies are from the valence-band top, and states are counted down to −12 eV, or −17 for K 3p. A shell may have gaps between its marks, so its centre is a mean and needn't be a level. Weight in a distant band can pull a mark far out, and the centre too.", "The U lowers the filled states of the shell that it acts on and raises the empty ones, so these figures depend on its size.", "The shares of the highest filled and the lowest empty state are means over any states that are degenerate with them. Those within 0.3 eV can differ, since a flatter band nearby can outweigh that state.", "The rest of the states lies in shells that aren't named, such as most elements' outer s, or in no orbital, as between the atoms. Most metals' empty p shells aren't projected on, so their neighbours' counts and shares take in part of that weight.", "The remaining notes are on the crystal's structure and ground state.", "The crystal's structure is within 0.1 Å of space group P312.", "In our tests on five chlorides and bromides, the gap in r²SCAN with a U was up to 1.5 eV too narrow. We have tested no fluoride, whose gap may be several eV too narrow.", "r²SCAN+U can choose the wrong magnetic order, or give one to a crystal that really has none.", "With a U, an order of the d orbitals can distort a crystal far more than it really does."], "caution": "The crystal's structure or ground state is in some doubt; see the notes after the results.", "values": {"filled_shells": {"K 3p": {"electrons_per_atom": 6.0, "centre_eV": -9.96, "lower_mark_eV": -10.0, "upper_mark_eV": -9.9}, "Ni 3d": {"electrons_per_atom": 8.1, "centre_eV": -1.39, "lower_mark_eV": -4.4, "upper_mark_eV": -0.1}, "Co 3d": {"electrons_per_atom": 6.6, "centre_eV": -4.74, "lower_mark_eV": -6.8, "upper_mark_eV": -0.9}, "F 2p": {"electrons_per_atom": 5.7, "centre_eV": -2.71, "lower_mark_eV": -4.6, "upper_mark_eV": -1.0}}, "shares_within_0.3_eV_of_the_valence_band_top_percent": {"Ni 3d": 65, "F 2p": 32, "Co 3d": 2, "the rest": 1}, "shares_within_0.3_eV_of_the_conduction_band_bottom_percent": {"Co 3d": 86, "F 2p": 13, "the rest": 1}, "shares_of_the_highest_filled_state_percent": {"Ni 3d": 67, "F 2p": 29, "Co 3d": 3, "the rest": 1}, "shares_of_the_lowest_empty_state_percent": {"Co 3d": 84, "F 2p": 15, "Ni 3d": 1, "the rest": 1}}, "structure": {"cell": {"a": 5.233, "b": 9.112, "c": 5.692, "beta": 90.12}, "sites": [["K", "2a", 0, 0, 0], ["Ni", "2b", 0, 0.6688, 0.5], ["Co", "2b", 0, 0.3337, 0.5], ["F", "4c", 0.1258, 0.4942, 0.6842], ["F", "4c", 0.1751, 0.1899, 0.6854], ["F", "4c", 0.1942, 0.8143, 0.6915]], "relaxed_in": "r²SCAN+U (U = 2.4 eV on Ni and 2.3 eV on Co)", "starting_structure": "a guess, made by putting other elements into another crystal's structure, and relaxing or resizing it with learned potentials"}, "ground_state": {"method": "r²SCAN+U", "program": "our DFT code", "energy_above_hull_meV_per_atom": 34, "magnetic_order": "antiferromagnetic"}, "notes_on_the_results": {"notes": ["The highest energy at which K 3p holds most of the states is −9.90 eV, and the next band begins 3.05 eV above that.", "The remaining notes are on the crystal's structure and ground state.", "The crystal's relaxation began in space group P312 with 9 atoms in the primitive cell, and didn't keep that symmetry.", "The electrons with a U may settle in several states, and this is the lowest that a search found in this cell."]}, "run_times": {"this_property": ["Our DFT code, r²SCAN+U single point with density of states (18 atoms, 96 k-points, 768-point k-mesh for the density of states, spin-polarised): 2.8 min on 16 vCPUs (Intel Xeon)."]}}